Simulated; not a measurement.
{"formula": "GaSiO3", "space_group": "P-31m", "property": "effective masses", "method": {"name": "r²SCAN without spin–orbit coupling or phonons, as the bare bands' conductivity masses, averaged over each edge's carriers at 300 K", "program": "The DFT code and BoltzTraP2 26.3.1", "known_error": "In our tests against HSE06 with spin–orbit coupling, r²SCAN's mean masses were 8% off for the electrons of 12 semiconductors and 13% off for the holes of nine, which were mostly too light."}, "notes": ["A carrier's mass is the harmonic mean over directions.", "The distance to the next band is the least at one k-point, among the states within 0.1 eV of the edge.", "The remaining notes are on the crystal's structure and ground state.", "The gap in r²SCAN is typically 20 to 30% too narrow, by our tests."], "structure": {"cell": {"a": 4.656, "c": 6.083}, "sites": [["Ga", "2e", 0, 0, 0.3036], ["Si", "2c", "1/3", "2/3", 0], ["O", "6k", 0.3648, 0, 0.16]], "relaxed_in": "r²SCAN", "starting_structure": "a calculated one from the Alexandria database"}, "values": {"electron_mass_mₑ": 0.43, "electron_masses_by_direction_mₑ": {"in the ab plane": 0.5, "along c": 0.33}, "electron_density_of_states_mass_mₑ": 0.42, "effective_density_of_conduction_states_at_300_K_per_cm3": 6.9e+18, "conduction_bottom_at": "A", "distance_to_the_next_conduction_band_eV": 1.92, "hole_mass_mₑ": 0.66, "hole_masses_by_direction_mₑ": {"in the ab plane": 1.6, "along c": 0.3}, "hole_density_of_states_mass_mₑ": 0.89, "effective_density_of_valence_states_at_300_K_per_cm3": 2.1e+19, "valence_top_at": "A", "distance_to_the_next_valence_band_eV": 1.29}, "ground_state": {"method": "r²SCAN", "program": "dft", "energy_above_hull_meV_per_atom": 59, "magnetic_order": "none"}, "run_times": {"this_property": ["r²SCAN single point with band energies, 4 runs (10 atoms, 81 k-points): from 8 s (bands at 69 k-points) to 17 s (bands at 191 k-points) on 4 vCPUs (AMD EPYC), summing to 44 s.", "r²SCAN single point with band energies, 2 runs (10 atoms, 81 k-points, bands at 320 k-points): 5 to 8 s each on 16 vCPUs (AMD EPYC).", "BoltzTraP2, band interpolation and Boltzmann transport (10 atoms, 2 bands, 370 irreducible k-points): 29 s on 4 vCPUs (Intel Xeon).", "Together these used 8.3 vCPU-minutes."]}}